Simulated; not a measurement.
{"formula": "LiCa2ScTe4", "space_group": "P2/m", "property": "spin–orbit splittings at the band edges", "method": {"name": "r²SCAN with spin–orbit coupling", "program": "dft", "known_error": "In our tests on 11 semiconductors with no atom heavier than tellurium, r²SCAN's split-off energies were typically 5% under the measured ones (in Carrier and Wei, arXiv:cond-mat/0403409), while its gaps are usually too narrow, and its spin splittings have had only one test against measurement (Sakano et al., arXiv:1205.3005)."}, "notes": ["The bands, and so the gap, were made self-consistent with spin–orbit coupling, with no atom moved.", "The crystal has an inversion, which with time reversal keeps every level twofold, so no band's spins are split.", "The remaining notes are on the crystal's structure and ground state.", "Without spin–orbit coupling, a narrow gap in r²SCAN+rVV10 of a compound of Sb, Te, Hg or Tl can be too wide as well as too narrow.", "With spin–orbit coupling a gap in r²SCAN+rVV10 is usually too narrow, so it needn't be nearer the real one than the gap without."], "structure": {"cell": {"a": 7.463, "b": 4.329, "c": 7.487, "beta": 108.74}, "sites": [["Li", "1a", 0, 0, 0], ["Ca", "1e", 0.5, 0.5, 0], ["Ca", "1g", 0.5, 0, 0.5], ["Sc", "1f", 0, 0.5, 0.5], ["Te", "2m", 0.2285, 0, 0.7408], ["Te", "2n", 0.2319, 0.5, 0.2506]], "relaxed_in": "r²SCAN+rVV10", "starting_structure": "a calculated one from the Alexandria database"}, "values": {"r²SCAN_gap_without_the_coupling_eV": 0.75, "r²SCAN_gap_with_the_coupling_eV": 0.48, "valence_top_at": "Γ", "conduction_bottom_at": "Γ", "valence_spin_splitting_meV": 0, "valence_spin_splitting_coefficient_α_eV_Å": 0, "conduction_spin_splitting_meV": 0, "conduction_spin_splitting_coefficient_α_eV_Å": 0}, "ground_state": {"method": "r²SCAN+rVV10", "program": "dft", "energy_above_hull_meV_per_atom": 59, "magnetic_order": "none"}, "notes_on_the_results": {"notes": ["Without the coupling, the valence edge at Γ has three levels within 118 meV. With it, the second pair of levels there lies 72 meV lower than the first, and the third 927 meV lower. The closest fit to one threefold level has a split-off energy of 887 meV. That doesn't count as a value, since without the coupling another level lies 808 meV lower, and the coupling here may be strong enough to mingle the two.", "Without the coupling, the conduction edge isn't a threefold level that lies clear of the other bands, so it gets no split-off energy."]}, "run_times": {"this_property": ["r²SCAN single point, 2 runs (8 atoms): 7 s (48 k-points) and 13 s (168 k-points) on 4 vCPUs (Intel Xeon).", "r²SCAN single point with band energies (8 atoms, 120 k-points, bands at 180 k-points): 11 s on 16 vCPUs (Intel Xeon).", "r²SCAN single point with band energies (8 atoms, 120 k-points, bands at 5 k-points): 15 s on 4 vCPUs (Intel Xeon).", "r²SCAN+SOC single point with band energies (8 atoms, 72 k-points, with a search for the band edges over many further k-points): 24 s on 16 vCPUs (Intel Xeon).", "Together these used 12 vCPU-minutes."]}}